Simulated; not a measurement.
{"formula": "C36H44", "space_group": "P-1", "property": "relaxed structure and formation energy", "method": {"name": "r²SCAN+rVV10", "program": "dft", "known_error": "On molecular and organic crystals with hydrogen in our tests, none with a Hubbard U, it put 14 formation energies 0.1 eV per atom below their measured enthalpies, and made volumes 5% too small, on average. Its competing phases and elements may have used any of our builds. Put on one zero, their energies agreed within 0.13 meV per atom in nine of ten, but about one magnetic run in fifty ended in another state."}, "notes": ["The hull is built from a list of measured and predicted phases of these elements, in the same method. Most of those were relaxed by a learned potential and then loosely by DFT, which in a few left the potential's cell as it was.", "The formation energy leaves out zero-point energy, which matters with so much hydrogen.", "The cohesive energy is relative to free atoms, and not to free molecules.", "An organic compound can lie far above the hull and still keep, since its bonds change only over high barriers.", "The groups are judged by their atoms' distances, and leave out bonds to metals.", "A label such as C1 counts that element's sites, in the structure's order.", "The formation energy is relative to graphite and H₂ molecules.", "Our list of phases has no other structure of this formula, so none was compared.", "In a crystal of molecules, the gap in r²SCAN+rVV10 was typically 35 to 45% narrower than by G₀W₀ in our tests."], "values": {"formation_energy_eV_per_atom": -0.077, "energy_above_hull_meV_per_atom": 100, "cohesive_energy_eV_per_atom": 4.83, "band_gap_eV": 2.46, "gap_is_direct": false, "least_direct_gap_eV": 2.52, "density_g_per_cm3": 1.24, "volume_Å3_per_atom": 7.96, "magnetic_order": "none", "covalent_groups_of_non_metals_per_formula_unit": {"C36H44": 1}, "dimensions_of_bonding": 0, "is_polar": false, "nearest_neighbours_Å": {"C–H": 1.08, "C–C": 1.36}, "neighbours": {"C1, C7, C10 and C15": "1 H at 1.08 to 1.09 Å and 2 C at 1.36 to 1.43 Å (C–C–C 117 to 123°)", "C2, C4, C6, C12, C14 and C17": "3 C at 1.36 to 1.51 Å", "C3, C5, C8, C11, C13 and C18": "2 H at 1.09 to 1.10 Å (105 to 107° apart) and 2 C at 1.50 to 1.54 Å (C–C–C 111 to 116°)", "C9 and C16": "3 H at 1.09 to 1.10 Å and 1 C at 1.52 Å", "H1, H2, H3, H4, H5, H6, H7, H8, H9, H10, H11, H12, H13, H14, H15, H16, H17, H18, H19, H20, H21 and H22": "1 C at 1.08 to 1.10 Å"}, "lowest_mixture_of_other_formulas": [{"formula": "CH4", "space_group": "I-43m", "share_of_atoms": 0.688, "formation_energy_eV_per_atom": -0.258, "structure_is_from": "the Materials Project"}, {"formula": "C", "share_of_atoms": 0.312}], "energy_above_that_mixture_meV_per_atom": 100}, "measured": ["Measured at 100 K: a = 8.283 Å, b = 8.913 Å, c = 9.152 Å, α = 88.13°, β = 79.47° and γ = 86.66° (Hein et al., Chem. Sci., 2017; COD 1546289). The relaxed volume is 4.0% smaller. In the measured cell, the relaxed fractional coordinates put every atom but H within 0.10 Å of its measured place, and every H within 0.24 Å. A measured place of H is often rough, above all where it was found with X-rays, which hardly see H and put it too near the atom that it is bonded to.", "Measured: volume 8.29 Å³/atom (100 K, diffraction)."], "structure": {"cell": {"a": 8.208, "b": 8.773, "c": 9.025, "alpha": 87.66, "beta": 79.12, "gamma": 86.61}, "sites": [["C", "2i", 0.0013, 0.2757, 0.0579], ["C", "2i", 0.0161, 0.1655, 0.8149], ["C", "2i", 0.0615, 0.9168, 0.2947], ["C", "2i", 0.0714, 0.8085, 0.0358], ["C", "2i", 0.0972, 0.6999, 0.4879], ["C", "2i", 0.1592, 0.3356, 0.0128], ["C", "2i", 0.1717, 0.2218, 0.7692], ["C", "2i", 0.182, 0.8108, 0.3677], ["C", "2i", 0.2225, 0.5853, 0.5406], ["C", "2i", 0.2297, 0.4233, 0.1132], ["C", "2i", 0.2393, 0.8735, 0.9835], ["C", "2i", 0.2483, 0.3063, 0.8635], ["C", "2i", 0.3272, 0.8327, 0.8255], ["C", "2i", 0.3844, 0.4727, 0.0603], ["C", "2i", 0.41, 0.3621, 0.8109], ["C", "2i", 0.4072, 0.1655, 0.3663], ["C", "2i", 0.4744, 0.4419, 0.9102], ["C", "2i", 0.5006, 0.8936, 0.7846], ["H", "2i", 0.0044, 0.6397, 0.4436], ["H", "2i", 0.0364, 0.0365, 0.6165], ["H", "2i", 0.0286, 0.7645, 0.5836], ["H", "2i", 0.0646, 0.7012, 0.8288], ["H", "2i", 0.1274, 1.0138, 0.2375], ["H", "2i", 0.1667, 0.5145, 0.637], ["H", "2i", 0.1588, 0.4464, 0.2251], ["H", "2i", 0.2256, 0.9983, 0.9915], ["H", "2i", 0.239, 0.2003, 0.6556], ["H", "2i", 0.2638, 0.8793, 0.418], ["H", "2i", 0.2531, 0.8763, 0.7421], ["H", "2i", 0.2629, 0.7455, 0.2793], ["H", "2i", 0.2779, 0.5086, 0.4499], ["H", "2i", 0.2793, 0.1304, 0.3934], ["H", "2i", 0.3211, 0.8359, 0.0624], ["H", "2i", 0.3235, 0.6432, 0.5741], ["H", "2i", 0.3379, 0.7082, 0.8169], ["H", "2i", 0.4026, 0.2904, 0.3645], ["H", "2i", 0.4292, 0.1418, 0.1268], ["H", "2i", 0.4731, 0.3397, 0.6964], ["H", "2i", 0.4699, 0.1249, 0.4585], ["H", "2i", 0.492, 0.0189, 0.7819]], "relaxed_in": "r²SCAN+rVV10", "before_relaxation": {"source": "a measured one from the Crystallography Open Database", "space_group": "P-1", "cell": {"a": 8.283, "b": 8.913, "c": 9.152, "alpha": 88.13, "beta": 79.47, "gamma": 86.66}, "sites": [["C", "2i", 0.0053, 0.278, 0.055], ["C", "2i", 0.0189, 0.1693, 0.8147], ["C", "2i", 0.0584, 0.9125, 0.2947], ["C", "2i", 0.067, 0.8048, 0.0379], ["C", "2i", 0.0985, 0.6982, 0.4816], ["C", "2i", 0.1622, 0.3375, 0.0107], ["C", "2i", 0.1728, 0.2247, 0.7705], ["C", "2i", 0.1797, 0.8103, 0.366], ["C", "2i", 0.2243, 0.5871, 0.5337], ["C", "2i", 0.2326, 0.4245, 0.1106], ["C", "2i", 0.2339, 0.8697, 0.9859], ["C", "2i", 0.2492, 0.308, 0.8641], ["C", "2i", 0.3207, 0.8295, 0.83], ["C", "2i", 0.385, 0.473, 0.0588], ["C", "2i", 0.4103, 0.363, 0.8129], ["C", "2i", 0.4167, 0.1647, 0.3595], ["C", "2i", 0.4736, 0.4419, 0.9111], ["C", "2i", 0.492, 0.8908, 0.7906], ["H", "2i", 0.0193, 0.6422, 0.4384], ["H", "2i", 0.0294, 0.0466, 0.6261], ["H", "2i", 0.0364, 0.7534, 0.5681], ["H", "2i", 0.0526, 0.7042, 0.847], ["H", "2i", 0.117, 0.9983, 0.2429], ["H", "2i", 0.1696, 0.5258, 0.6169], ["H", "2i", 0.1753, 0.4469, 0.2078], ["H", "2i", 0.2198, 0.9806, 0.991], ["H", "2i", 0.2297, 0.2057, 0.6724], ["H", "2i", 0.2483, 0.874, 0.4136], ["H", "2i", 0.2532, 0.8702, 0.7575], ["H", "2i", 0.2537, 0.7541, 0.2866], ["H", "2i", 0.2742, 0.5218, 0.4516], ["H", "2i", 0.3053, 0.128, 0.3788], ["H", "2i", 0.3065, 0.8356, 0.0565], ["H", "2i", 0.31, 0.6424, 0.566], ["H", "2i", 0.3301, 0.7187, 0.8217], ["H", "2i", 0.4103, 0.2748, 0.3584], ["H", "2i", 0.4439, 0.1413, 0.1314], ["H", "2i", 0.4691, 0.3449, 0.7153], ["H", "2i", 0.4757, 0.1268, 0.4379], ["H", "2i", 0.4821, 0.002, 0.7879]]}}, "notes_on_the_results": {"notes": ["DFT reaches this structure both by itself and after a learned potential has taken the relaxation's first steps. No distortion of lower symmetry was looked for, except any that an order of spins or orbitals brings, so the crystal may be unstable against one.", "The strongest bonds, judged by their lengths, form separate C₃₆H₄₄ groups, and the shortest contact between those is H–H at 2.21 Å. Between atoms other than H it is C–C at 3.52 Å.", "No moments survive from a start with parallel spins.", "The band gap is indirect, from the zone-boundary point k = (0.5, 0, 0.5) to the zone-boundary point k = (0, 0.5, 0.5). The least direct gap lies at the zone-boundary point k = (0.5, 0, 0.5). Here k is in the reciprocal axes of the conventional cell."]}, "run_times": {"relaxation_and_ground_state": ["The learned potential PET-MAD, first guess at the structure, which DFT may not use (80 atoms): 54 s on 4 vCPUs (AMD EPYC).", "r²SCAN+rVV10 single point, 2 runs (80 atoms, 16 k-points, spin-polarised): 22 to 40 s each on 16 vCPUs (Intel Xeon).", "r²SCAN+rVV10 relaxation, 5 runs (80 atoms): from 14 s (72 k-points, 2 steps) to 41 s (12 k-points, 11 steps) on 16 vCPUs, summing to 1.8 min.", "r²SCAN+rVV10 single point with band energies, 3 runs (80 atoms, 3×3×3 k-mesh): from 8 s (bands at 15 k-points) to 22 s (bands at 96 k-points) on 16 vCPUs (AMD EPYC), summing to 46 s.", "Together these used 62 vCPU-minutes."]}}